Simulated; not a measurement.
{"material": "amorphous La₅₆Hf₄₄ oxynitride with 13% N", "nominal_atomic_percent": {"Hf": 16.83, "La": 21.41, "N": 8.03, "O": 53.73}, "how_its_cells_were_made": "The learned potential PET-MAD-S 1.6 cooled 6 melts of about 101 atoms (starting temperature 4400 to 4500 K) at 97 to 99 K/ps, with its pressure corrected to DFT's, to 45% of their starting temperature, and then to 300 K in a few ps. VASP, in r²SCAN+rVV10 without spin, then relaxed each glass's atoms and volume at 0 K. Springs kept the hot anions from pairing. So fast a quench leaves more disorder than a real glass has, and the composition may really crystallise or unmix.", "cells": 6, "density": {"method": "The volume that VASP's r²SCAN+rVV10 gave after the learned potential's quench.", "known_error": "It was 4% from the measured density (root mean square) in 45 oxide glasses and dense films.", "g_per_cm3": 7.54}, "thermal_conductivity": {"method": "Calculated by the harmonic theory of Allen and Feldman, in r²SCAN+rVV10 without spin, by our plane-wave PAW DFT code. That relaxed each cell's atoms again at its volume, to 0.003 eV/Å, and found its force constants by perturbation theory, at 500 eV and Γ. They were interpolated to 4×4×4 wavevectors, with the long-ranged forces of the Born charges. A mode's diffusivity sums its couplings to the others by the heat flux, and we gave that sum's delta function a Gaussian's standard deviation of 0.86 to 0.94 meV, which is four spacings of the lower half of the modes. The modes have Bose–Einstein statistics, and the structure is frozen at every temperature. Anharmonicity, the long free paths of sound waves, any electrons' heat and a film's interfaces are left out.", "known_error": "It usually reads low, and it failed its check on films. For about 55 bulk oxide glasses at room temperature, it gave a median 0.8 of the measured value, and 0.65 to 1.1 for eight in ten. About a quarter of those were measured as diffusivities, which we multiplied by our own heat capacities. For 19 oxide and nitride films the median was 0.8 too, but that range was 0.5 to 1.6, and it predicted the changes between one laboratory's films no better than assuming none. In–Zn and In–Ga–Zn oxides read 0.45 to 0.75, and no oxide of Hf or Zr could be checked. Other temperatures are nearly unchecked, and the cold values can be much lower still, as Si₃N₄'s was at 100 K.", "numerical_tests": "In tests on three to fourteen oxide cells each, other k-points, a higher cutoff or HSE06 moved the value at 300 K by under 2%. Twice the atoms moved Al₂O₃'s by 2%, and SiO₂'s by −1 ± 8%. VASP's force constants, with our own sum, agreed within 3% in two cells.", "cautions": ["Some of these results are doubtful; see the notes after them."], "at_300_k_w_per_m_k": 0.73, "its_standard_error_over_the_cells": 0.02, "by_cell_at_300_k_w_per_m_k": {"1": 0.698, "2": 0.708, "3": 0.783, "4": 0.761, "5": 0.738, "6": 0.693}, "thermal_diffusivity_at_300_k_mm2_per_s": 0.332, "by_temperature_w_per_m_k": {"100 K": 0.412, "150 K": 0.54, "200 K": 0.629, "250 K": 0.689, "300 K": 0.73, "400 K": 0.78, "500 K": 0.806, "600 K": 0.821}, "notes_on_the_results": {"cautions": ["In cell 3, the Bragg reflections are near or over our limit for a glass, so there may be some crystalline order.", "In cell 3, some interpolated modes away from Γ are imaginary, and are left out."]}}, "minimum_thermal_conductivity": {"method": "Cahill and Pohl's formula, for comparison, with the speeds of sound from Voigt's averages of VASP's r²SCAN+rVV10 elastic constants. For those a learned potential proposed how the ions follow a strain.", "known_error": "For about 75 oxides and nitrides, the value at 300 K was a median 1.0 times the measured one, and 0.7 to 1.6 for eight in ten. Such cells' Young's moduli average about a fifth under the measured ones, so the speeds are probably a tenth low.", "longitudinal_and_transverse_speeds_km_per_s": [4.37, 2.2], "at_300_k_w_per_m_k": 0.73, "at_high_temperature_w_per_m_k": 0.79}, "thermodynamics": {"method": "Our harmonic sums over the same r²SCAN+rVV10 modes of our DFT code, at constant volume.", "known_error": "They weren't checked against measurements. They leave out anharmonicity, expansion, the glass transition and the configurational entropy.", "heat_capacity_j_per_g_k": {"100 K": 0.143, "150 K": 0.201, "200 K": 0.242, "250 K": 0.272, "300 K": 0.292, "400 K": 0.317, "500 K": 0.33, "600 K": 0.339}, "vibrational_entropy_at_300_k_j_per_k_and_mole_of_atoms": 24.3, "zero_point_energy_mev_per_atom": 56.6}, "vibrations": {"method": "Our sums over the same harmonic r²SCAN+rVV10 modes and Allen–Feldman diffusivities of our DFT code, with the cells pooled. A participation ratio is 1 where all atoms share a mode's energy equally.", "known_error": "They weren't checked against measurements. In four cells of various glasses, VASP's wavenumbers agreed within about 5 cm⁻¹ (root mean square). So small a cell describes the lowest band poorly, and overstates a localised mode's participation ratio.", "columns": ["per cent of the modes", "their mean diffusivity in mm²/s", "per cent of the conductivity at 300 K", "their mean participation ratio at Γ", "per cent of the infrared intensity at Γ, by the Born charges of every cell"], "by_wavenumber_per_cm": {"0 to 50": [3.2, 0.69, 8.1, 0.25, 0.3], "50 to 100": [11.5, 0.456, 19.2, 0.27, 1.5], "100 to 150": [12.6, 0.386, 17.6, 0.3, 3.3], "150 to 200": [10.8, 0.297, 11.2, 0.35, 5.7], "200 to 250": [8.5, 0.225, 6.4, 0.35, 10.3], "250 to 300": [8.0, 0.261, 6.7, 0.3, 17.7], "300 to 350": [7.9, 0.298, 7.2, 0.31, 17.3], "350 to 400": [7.1, 0.307, 6.2, 0.3, 13.2], "400 to 450": [6.3, 0.289, 4.8, 0.28, 7.7], "450 to 500": [5.8, 0.288, 4.1, 0.26, 6.9], "500 to 550": [5.5, 0.294, 3.6, 0.25, 5.5], "550 to 600": [4.5, 0.28, 2.6, 0.24, 5.5], "600 to 650": [2.8, 0.274, 1.4, 0.19, 2.2], "650 to 700": [2.3, 0.183, 0.7, 0.18, 1.2], "700 to 750": [2.1, 0.088, 0.3, 0.11, 0.9], "750 to 800": [1.3, 0.041, 0.1, 0.06, 0.7], "800 to 850": [0.1, 0.008, 0.0, 0.03, 0.0]}}, "dielectric_response": {"method": "Perturbation theory in r²SCAN+rVV10 by our DFT code, on a shifted 2×2×2 mesh, with the ions' part from the harmonic modes at Γ. One soft mode can dominate that part in a cell, so these are medians over every cell.", "known_error": "These weren't themselves checked against measurements. In 356 oxide cells both constants were a median 2% above those of a method in VASP, whose static constant erred by about 25% against measured oxides. That one was 1.6 to 1.8 times too high for five of nine films with much La or Zr, and only 0.4 to 0.6 of the four highest measured constants, those of Nb₂O₅, SrTa₂O₆, LaLuO₃ and a bismuth borate.", "electronic_dielectric_constant": 4.56, "static_dielectric_constant": 24.2, "mean_born_charges_e": {"Hf": 4.56, "La": 4.15, "N": -3.13, "O": -2.62}}, "run_times": ["r²SCAN+rVV10 relaxation, perturbation theory with a field and Allen–Feldman sums in our DFT code, 6 runs (97 to 102 atoms): 886 to 1,050 s each on 16 vCPUs (AMD EPYC)."]}